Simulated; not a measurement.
{"formula": "ScAuGe", "space_group": "F-43m", "property": "elastic stiffness", "method": {"name": "r²SCAN, from the stresses under strains of about 1% with the atoms relaxed, at 0 K", "program": "dft", "known_error": "In our tests of r²SCAN on semiconductors and insulators without moments, the bulk modulus was typically 6% from the measured one (167 crystals), and the shear modulus 4%, mostly too high (57). The strained cells have tetrahedra with Blöchl's correction."}, "notes": ["The constants are the independent ones, in Voigt's notation.", "The first three moduli are a polycrystal's, as Hill's means of Reuss's and Voigt's bounds, and they give the sound speeds and the Debye temperature. The hydrostatic bulk modulus is a single crystal's, in the limit of zero pressure. The minimum conductivity is Cahill's estimate of what vibrations alone would carry in the same solid fully disordered, at high temperature, and isn't the crystal's.", "An elastically stable crystal can still have unstable vibrations.", "The values leave out spin–orbit coupling.", "The remaining notes are on the crystal's structure and ground state.", "In an intermetallic compound, boride, carbide or silicide of a transition metal, the gap in r²SCAN can be too wide as well as too narrow.", "With spin–orbit coupling a gap in r²SCAN is usually too narrow, so it needn't be nearer the real one than the gap without."], "caution": "The crystal's structure or ground state is in some doubt; see the notes after the results.", "values": {"bulk_modulus_GPa": 108, "shear_modulus_GPa": 45.8, "young_modulus_GPa": 120, "poisson_ratio": 0.31, "elastically_stable": true, "elastic_constants_GPa": {"C11": 147, "C12": 88.7, "C44": 62.2}, "density_g_per_cm3": 8.62, "hydrostatic_bulk_modulus_GPa": 108, "bulk_modulus_bounds_GPa": [108, 108], "shear_modulus_bounds_GPa": [42.6, 48.9], "universal_anisotropy_index": 0.74, "bulk_over_shear_modulus": 2.36, "young_moduli_along_x_y_z_GPa": [79.7, 79.7, 79.7], "linear_compressibilities_along_x_y_z_per_TPa": [3.09, 3.09, 3.09], "longitudinal_sound_speed_km_per_s": 4.43, "transverse_sound_speed_km_per_s": 2.3, "mean_sound_speed_km_per_s": 2.58, "debye_temperature_K": 282, "minimum_lattice_thermal_conductivity_W_per_m_K": 0.68}, "structure": {"cell": {"a": 6.234}, "sites": [["Sc", "4a", 0, 0, 0], ["Au", "4c", 0.25, 0.25, 0.25], ["Ge", "4b", 0.5, 0.5, 0.5]], "relaxed_in": "r²SCAN", "starting_structure": "a calculated one from the Materials Project"}, "ground_state": {"method": "r²SCAN", "program": "dft", "energy_above_hull_meV_per_atom": 11, "magnetic_order": "none"}, "notes_on_the_results": {"notes": ["The remaining notes are on the crystal's structure and ground state.", "The crystal lies 11 meV per atom above another structure of this formula, a measured one (COD 1510169) in space group P6_3mc."]}, "run_times": {"this_property": ["r²SCAN relaxation in a fixed cell for the elastic constants, 2 runs (3 atoms, 17×17×17 k-mesh, 4 steps): 22 to 26 s each on 16 vCPUs (Intel Xeon)."]}}